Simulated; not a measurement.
{"formula": "InGaO3", "space_group": "P6_3/mmc", "property": "barrier to an ion's migration", "of": {"ion": "O", "charge": -2, "mechanism": "vacancy", "path": "the easiest"}, "method": {"name": "HSE06 in a supercell, on paths from nudged elastic bands in the learned potential PET-MAD", "program": "The DFT code, with UPET 0.3.1 and ASE 3.30 for the paths", "known_error": "In our tests on 21 barriers of charged defects in insulators, nearly all of them vacancies, HSE06 missed the measured one by 0.16 eV on average and was too low in 17, where r²SCAN missed by 0.13 eV."}, "notes": ["The barrier is the least energy, above the lowest form of one isolated vacancy, at which the hops that were found join into an endless path. The energy to make the vacancy, its binding to other defects, and zero-point motion are left out.", "The supercell has 90 atoms and repeats every 10.0 Å, with the crystal's lattice held. The vacancy is made by removing O²⁻, against a uniform background charge, so no polaron goes with it. The lattice is r²SCAN's, and HSE06's own could give another barrier. The potential has no notion of charge, so its own energies may be those of another charge.", "The potential's own values come from structures that the learned potential PET-MAD relaxed and DFT didn't. The potential was trained on r²SCAN, and has no notion of charge.", "HSE06 samples the supercell's whole zone with one special k-point.", "An element's sites are numbered in the order in which the structure lists them.", "Fixed settings of the search for hops, unless a run says otherwise: BFGS relaxes the defect's forms to 0.015 eV/Å or for 150 steps, whichever comes first. A band starts with 5 to 9 images between its ends, and has springs of 1 eV/Å² and the improved tangent. FIRE moves it to 0.3 eV/Å or for 25 steps, and then, with its top image climbing and looser limits for the others, to 0.04 eV/Å or for 80 steps. A band that passes a resting place is split there. A top image that hasn't settled is then moved on its own, by BFGS. A hop is given up if its ends relax to other places, if over 0.12 eV/Å is left on its top image, or if an atom jumps over 2.2 Å between images. In a larger cell BFGS relaxes each form and saddle to 0.01 eV/Å or for 110 steps, with a saddle kept from moving along its band. Any band still running 120 minutes into the search is stopped, and so is any relaxation at 180 minutes.", "Fixed settings of DFT's correction of a hop: it takes up to 10 quasi-Newton steps, which start from the potential's force constants and move no atom over 0.2 Å. They end once the next is predicted to change the energy by under 0.02 eV, or 0.06 after the last that is allowed, and that change is added. A saddle whose first forces reach 0.15 eV/Å (rms) is also tested by a step off it, if any step is left. HSE06 takes its own such steps after the semilocal functional's, from that one's geometry and force constants wherever it has settled the cell.", "The remaining notes are on the crystal's structure and ground state.", "The gap of an oxide of Zn, Cd, In or tetravalent Sn in r²SCAN is often half the real one."], "caution": "Some of these results are doubtful; see the notes after them.", "values": {"barrier_eV": 1.3, "path_crosses_the_crystal": "in the ab plane", "hops_calculated_in_DFT": [{"between": "O2 and O2", "length_Å": 2.85, "direction": "along ⟨2 −2 1⟩", "saddle_above_the_lowest_form_eV": 1.3}, {"between": "O2 and O1", "length_Å": 2.74, "direction": "along ⟨2 −2 1⟩", "saddle_above_the_lowest_form_eV": 1.47}], "neighbours_of_the_moving_ion": {"at_the_limiting_saddle": "2 In at 1.93 Å and 4 O at 2.67 to 2.97 Å", "nearest_other_atom_there": "In at 2.70 Å", "nearest_In_there_had_they_not_moved": "1.68 Å", "nearest_In_when_it_is_on_its_lattice_site": "3 at 2.19 Å"}, "by_the_learned_potential_alone": {"barrier_without_size_correction_eV": 1.44, "energies_along_the_limiting_hop_without_size_correction_eV": [0.0, 0.4, 1.05, 1.44, 1.03, 0.28, 0.01], "limiting_hop_bows_by_Å": 0.3}}, "structure": {"cell": {"a": 3.321, "c": 12.046}, "sites": [["In", "2a", 0, 0, 0], ["Ga", "2c", "1/3", "2/3", 0.25], ["O", "2b", 0, 0, 0.25], ["O", "4f", "1/3", "2/3", 0.0875]], "relaxed_in": "r²SCAN", "starting_structure": "a measured one from the Crystallography Open Database"}, "ground_state": {"method": "r²SCAN", "program": "dft", "energy_above_hull_meV_per_atom": 0, "magnetic_order": "none"}, "notes_on_the_results": {"notes": ["As the potential relaxes it in this supercell, without DFT, the vacancy is lowest at O2. It is 0.90 eV higher at O1.", "The barrier isn't corrected for the strain between the defect and its periodic copies, which is often worth 0.1 eV. The potential's correction, from a cell of 270 atoms (15.6 Å), wasn't applied, since its energies, on structures that it relaxed and DFT didn't, shift there against each other by up to 0.17 eV, which for an anion's vacancy may come from a change of its charge in the potential, and not from strain.", "For comparison, r²SCAN by the DFT code puts the limiting saddle 1.35 eV above the same form of the vacancy, in the same supercell, where HSE06 has 1.30. The semilocal functional's forces were already small for the vacancy and the saddle, which it left as the potential had relaxed them.", "On the vacancy as the potential had relaxed it, HSE06 found forces of 0.14 eV/Å (rms), and took 1 step, which moved atoms by up to 0.02 Å. On the saddle as the potential had relaxed it, HSE06 found forces of 0.14 eV/Å (rms), and took 1 step, which moved atoms by up to 0.11 Å.", "HSE06's barrier was sought only for the easiest path. In the semilocal functional, the easiest path takes 1.35 eV, and joining hops into one network in all three directions takes 1.42 eV, by a calculation that rests partly on structures which only the potential relaxed.", "The saddle that limits the potential's easiest path in the larger cell lies there at 1.27 eV, against 1.44 eV in the supercell, so the cell's size may matter more than usual.", "In the supercell the potential has 1.44 eV for the saddle that limits its own easiest path, and on the same structures, with no atom moved, a second potential, PET-OMat, has 1.43 eV.", "The search follows a limited number of forms and hops, and can miss a lower path. Of 5 candidate hops, 4 were followed to a saddle."]}, "run_times": {"this_property": ["HSE06 single point, 7 runs: from 11 s (10 atoms, 72 k-points) to 3.4 min (89 atoms, 1 k-point, charged cell) on 16 vCPUs (AMD EPYC), summing to 18 min.", "r²SCAN single point, 4 runs: from 3 s (10 atoms, 72 k-points) to 53 s (89 atoms, 1 k-point, charged cell) on 4 vCPUs (AMD EPYC), summing to 2.3 min.", "The learned potential PET-MAD, relaxations and nudged elastic bands for a vacancy's hops (89 atoms, at least 4 paths, minima and saddles relaxed again with 269 atoms): 5.7 min on 16 vCPUs (AMD EPYC).", "The learned potential PET-MAD, finite-difference Hessian to precondition DFT's steps, 3 runs (89 atoms): 59 to 66 s each on 4 vCPUs (Intel Xeon), summing to 3.1 min.", "Together these used 6.6 vCPU-hours."]}}